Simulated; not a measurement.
{"formula": "Fe6Co2N", "space_group": "I4/mmm", "property": "optical response and colour of a metal", "method": {"name": "r²SCAN", "program": "dft", "known_error": "In our tests on 21 metals, its reflectance near 633 nm missed the measured one by 4 percentage points in the median, but by 19 to 28 in copper, TiN and AuAl₂, and in an earlier test by 38 in VN."}, "notes": ["The spectrum is that of independent particles, without local fields or spin–orbit coupling. The free electrons' damping isn't calculated, but taken as 0.1 eV. The transitions between bands are smeared by 0.1 eV, and their lifetimes, which would smooth peaks and dips, are left out.", "A reflectance is a flat surface's at normal incidence, and the colour is that of its mirror reflection in daylight. They and ε are means over polarisations. The film is free-standing and has that mean ε, and the sunlight is AM1.5G. The sphere is far smaller than the wavelength, and a value for a range is a mean over photon energy. The dip is the lowest clear local minimum from 390 to 750 nm, and its place is only rough.", "These are the figures of the magnetic order that is given, and can change much with that order. The plasma energy and colour can be far off if the moments are false.", "The lowest plasmon is taken as the first energy at which ε₁ rises through zero with an ε₂ under 2, or under 5 if that zero is sharp. The strongest peak of energy loss can lie far higher. Over 8 eV ε₁ often grazes zero, so the plasmon can be many eV wide, and another zero could have counted. Its energy hasn't been tested against measurement.", "The remaining notes are on the crystal's structure and ground state.", "r²SCAN can give a metal moments that are too large, or that the real one lacks, and can choose the wrong order."], "structure": {"cell": {"a": 5.746, "c": 6.107}, "sites": [["Fe", "4e", 0, 0, 0.2985], ["Fe", "8h", 0.2425, 0.2425, 0], ["Co", "4d", 0, 0.5, 0.25], ["N", "2a", 0, 0, 0]], "relaxed_in": "r²SCAN", "starting_structure": "a calculated one from the Open Quantum Materials Database"}, "values": {"unscreened_plasma_energy_of_free_electrons_eV": 3.2, "least_unscreened_plasma_energy_over_polarisations_eV": 3.06, "polarisation_of_plasmon_and_onset": "along c", "lowest_plasmon_eV": 16.0, "interband_onset_eV": null, "reflectance_percent": {"450 nm": 52, "550 nm": 53, "633 nm": 55, "650 nm": 55}, "permittivity_at_633_nm": {"ε1": 0.44, "ε2": 23}, "dip_in_reflectance": {"wavelength_nm": 410, "reflectance_percent": 51}, "interband_ε2": {"0.5 eV": 66, "0.75 eV": 55, "1 eV": 44, "1.25 eV": 36, "1.5 eV": 28, "2 eV": 22, "3 eV": 16, "5 eV": 5.9}, "colour_CIELAB": {"L*": 78, "a*": 1, "b*": 1, "C*": 2}, "sunlight_absorbed_by_an_opaque_piece_percent": 42, "daylight_through_a_10_nm_film_percent": 22, "width_of_hyperbolic_range_eV": 0.0, "absorption_of_a_small_sphere_in_water_um2_per_um3": {"400 to 700 nm": 13, "700 to 1350 nm": 4.6}, "mean_interband_ε2_from_800_to_2500_nm": 45}, "ground_state": {"method": "r²SCAN", "program": "dft", "energy_above_hull_meV_per_atom": 67, "magnetic_order": "ferromagnetic"}, "notes_on_the_results": {"notes": ["The free electrons' plasma energy is 3.20 eV (3.1 across c and 3.5 along c). The plasmon is given for light polarised along c, where the crystal conducts best. That polarisation's ε₁ first rises through zero at 0.36 eV, but with an ε₂ of 73 that is too damped to count as a plasmon. The lowest zero that is sharp, or has little loss, is the plasmon at 16.00 eV.", "Up to 8 eV, the mean ε₂ of the transitions between bands has a local peak of 69 at 0.6 eV. For light polarised along c, the ε₂ of the transitions between bands is already over 1 at 0.3 eV, the lowest energy that is looked at, so no onset is given. A clear window, in which it stays under 1 just above the plasmon, is looked for only where the plasmon lies under 5 eV.", "At 633 nm, by axis, ε is 1.5 + 22i across c and −1.8 + 24i along c. Depending on the polarisation, it reflects 54% across c and 58% along c, a contrast of 4 points.", "The absorption of a small sphere of it in water has no strong, clear peak between 0.5 and 5 eV, but rises to 89 μm² per μm³ by 5 eV. The sphere's plasmon needs ε₁ near −3.5 and a small ε₂.", "From 1.63 eV to 2.60 eV, ε₁ is negative for one polarisation and positive for another, and that is the widest of several such stretches. But to count as hyperbolic it has to be larger in size than ε₂ in both, and no such range is 0.05 eV wide. Within that stretch it comes nearest at 2.18 eV, where ε is 1.6 + 20i across c and −1.5 + 20i along c."]}, "run_times": {"this_property": ["r²SCAN single point with independent-particle optics (9 atoms, 864 k-points, 153 bands, k·p interpolation between the k-points, spin-polarised): 4.7 min on 4 vCPUs (Intel Xeon)."]}}